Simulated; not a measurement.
{"series": "Grain boundaries in TiO2 (rutile): symmetric tilt about [010]", "what_changes": "the tilt angle, which is 0° on (001)", "about": "These values are gathered from the members' own records, and the series may have further members that aren't given here. A pair of members is compared in the methods that have both. The methods disagree on it if two put it in opposite orders, each by more than any stated margin, and it's otherwise too close to tell if one is within that margin. Signs are counted likewise. A percentage is null where the mean size is within the margin. Agreement between methods doesn't show that they're right.", "quantities": [{"quantity": "the boundary's energy, in J/m²"}, {"quantity": "the work of separation, in J/m²"}, {"quantity": "the excess volume, in Å³/Å²", "methods_and_checks": ["DFT at 0 K in the DFT code, on the lowest form that a search with potentials found, but for any that was set aside. r²SCAN relaxed it, and HSE06 and PBEsol are single points, scaled to their own bulk volumes. The boundary has the crystal's own composition. The parted faces keep the boundary's repeat, with no larger reconstruction, and may keep part of the boundary. A larger repeat or a further search may find a weaker cut. Too few measurements could be compared to pass or fail our energies of oxides' boundaries. The mean error of r²SCAN was 0.83 J/m² for 2 loosely measured polycrystals, MgO and Al₂O₃ (45% of their size). Two or three ordered boundaries stood for each."], "members": [{"member": "36°, (102)[010] symmetric tilt boundary", "note": "In our r²SCAN runs a stack of (101) twins, which is the α-PbO₂ structure, lies below rutile, so a boundary can gain by growing it.", "r²SCAN": 0.1}, {"member": "65°, (101)[010] symmetric tilt boundary", "note": "In our r²SCAN runs a stack of (101) twins, which is the α-PbO₂ structure, lies below rutile, so a boundary can gain by growing it. Wider candidates, which are slabs of another structure, were set aside, though one fell below the perfect crystal.", "r²SCAN": -0.03}, {"member": "88°, (302)[010] symmetric tilt boundary", "note": "In our r²SCAN runs a stack of (101) twins, which is the α-PbO₂ structure, lies below rutile, so a boundary can gain by growing it. Few or none of the search's random starts led straight to this form, so a lower one may well exist. The grains are distorted even in their middles (an atom's neighbours lie up to 0.13 Å from their places), so the two boundaries interact. 56% of the cell's atoms fit neither grain, so this is a wide layer, perhaps of another phase, whose energy needn't be a sharp boundary's and may depend on the cell.", "r²SCAN": 0.59}, {"member": "104°, (201)[010] symmetric tilt boundary", "note": "In our r²SCAN runs a stack of (101) twins, which is the α-PbO₂ structure, lies below rutile, so a boundary can gain by growing it.", "r²SCAN": 0.63}, {"member": "125°, (301)[010] symmetric tilt boundary", "note": "In our r²SCAN runs a stack of (101) twins, which is the α-PbO₂ structure, lies below rutile, so a boundary can gain by growing it.", "r²SCAN": 0.14}, {"member": "137°, (401)[010] symmetric tilt boundary", "note": "In our r²SCAN runs a stack of (101) twins, which is the α-PbO₂ structure, lies below rutile, so a boundary can gain by growing it. Few or none of the search's random starts led straight to this form, so a lower one may well exist. The grains are distorted even in their middles (an atom's neighbours lie up to 0.14 Å from their places), so the two boundaries interact. 54% of the cell's atoms fit neither grain, so this is a wide layer, perhaps of another phase, whose energy needn't be a sharp boundary's and may depend on the cell.", "r²SCAN": 0.52}]}]}